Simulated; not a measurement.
{"formula": "HfPdIn", "space_group": "P-62m", "property": "plasma frequency and Fermi velocity", "method": {"name": "r²SCAN", "program": "The DFT code and BoltzTraP2 26.3.1", "known_error": "In our tests on 28 metals, its plasma frequencies missed the measured ones by 13% in the median and were mostly too high, most of all in the magnets Fe and FeSn, at 1.7 and 2.6 times the measured."}, "notes": ["BoltzTraP2 interpolated the bands from 280 irreducible k-points. The sums over the Fermi surface are at 300 K, without spin–orbit coupling. The plasma frequency is Drude's, unscreened. All electrons are taken to have one mean free path λ, which isn't calculated. Correlations that make electrons heavier are left out."], "caution": "Some of these results are doubtful; see the notes after them.", "structure": {"cell": {"a": 7.489, "c": 3.529}, "sites": [["Hf", "3f", 0.3971, 0, 0], ["Pd", "1a", 0, 0, 0], ["Pd", "2d", "1/3", "2/3", 0.5], ["In", "3g", 0.7299, 0, 0.5]], "relaxed_in": "r²SCAN", "starting_structure": "a calculated one from the Alexandria database"}, "values": {"plasma_frequency_eV": 2.53, "rms_fermi_velocity_1e5_m_per_s": 3.56, "resistivity_times_mean_free_path_1e-16_ohm_m2": 29.9, "lowest_plasma_frequency_eV": 0.84, "highest_plasma_frequency_eV": 4.21, "resistivity_times_mean_free_path_along_best_axis_1e-16_ohm_m2": 11.0, "resistivity_times_mean_free_path_along_worst_axis_1e-16_ohm_m2": 219}, "ground_state": {"method": "r²SCAN", "program": "dft", "energy_above_hull_meV_per_atom": 9, "magnetic_order": "none"}, "notes_on_the_results": {"notes": ["The plasma frequency is 0.84 eV in the ab plane and 4.21 along c, with a root mean square of 2.53. On their own k-mesh, these sums have 0.37 states per eV and atom at the Fermi level.", "The resistivity times λ is 219 × 10⁻¹⁶ Ω m² in the ab plane and 11.0 along c, with a harmonic mean of 29.9.", "Its free electrons move almost only along one direction. Such a metal often opens a gap by a Peierls distortion, which needs a larger cell or less symmetry than the relaxation allows.", "The remaining notes are on the crystal's structure and ground state.", "The crystal lies 9 meV per atom above another structure of this formula, one built by analogy with a form of HfPdGa, in space group P-62c."]}, "run_times": {"this_property": ["r²SCAN single point with band energies, 2 runs (9 atoms, 297 k-points): 45 s (bands at 56 k-points) and 65 s (bands at 120 k-points) on 4 vCPUs (Intel Xeon).", "r²SCAN single point with band energies, 3 runs (9 atoms, 297 k-points): from 30 s (bands at 280 k-points) to 43 s (bands at 320 k-points) on 16 vCPUs (Intel Xeon), summing to 1.8 min.", "BoltzTraP2, band interpolation and Boltzmann transport, 3 runs (9 atoms, 5 bands): from 4 s (280 irreducible k-points) to 5 s (120 irreducible k-points) on 4 vCPUs (AMD EPYC), summing to 14 s.", "Together these used 37 vCPU-minutes."]}}